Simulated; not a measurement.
{"step": "Al(N(CH3)2)3* + TaBr5* → Al(N(CH3)2)3Br* + TaBr4*", "face": "Al₃Ta(110)", "about": "Part of a network of reactions for the thermal atomic layer deposition of Al3Ta on itself. The slab was cut from the crystal at rev-vdW-DF2's lattice (a = 3.846, c = 8.550 Å), and is 8.1 Å thick, with its lowest 57% of atoms held and Al outermost. In rev-vdW-DF2 it had the lowest surface energy of 23 endings of 9 low-index faces that aren't polar, each in its smallest cell, at chemical potentials midway between those of the film's equilibria with its two neighbouring solids. In rev-vdW-DF2's tests of this slab with Cl, CO and an adatom, a finer k-mesh than the energies' moved an energy of adsorption by up to 0.01 eV (0.7%), a wider cell (where the site was the same) by 0.01 eV (0.6%), and more held layers by 0.04 eV (2.3%), where the percentages are of those energies' mean size.", "method": "Plane-wave PAW DFT in our DFT code. rev-vdW-DF2 made the structures and vibrations, from starts that learned potentials proposed, and r²SCAN+rVV10, optB88-vdW and RPBE are single points on those structures. optB88-vdW is close kin to rev-vdW-DF2, so their agreement shows little, and RPBE has no dispersion, so it binds large fragments too weakly. A star marks what is adsorbed. Each fragment is alone in its cell on a clean face, where a film that grows is crowded and rough. Energies are electronic, with no zero-point energy unless they say so. The slab is Al88Ta24, with its lowest 64 atoms held, in a cell of 1.86 nm² by 27.5 Å, with a dipole correction. Its k-mesh is 2×2 shifted for structures and 3×3 shifted for energies, which are extrapolated from a Gaussian smearing of 0.2 eV. Each energy had a search for lower electronic states. rev-vdW-DF2's also tested for a magnet, and the other methods have spin only where it found one. Wavenumbers are with the slab held still, so by the reduced mass the stretch of a bond to one of its atoms is too low, by up to about half where that atom is much the lighter. Reactants and products are each at their lowest found, and apart, from runs that aren't among those timed here. For a metal complex that any cycle doses, a whole silane, H2, O2, O3 and N2O, that is only among the forms in which it lands from the gas. Atoms count as bonded within 1.22 times the sum of their covalent radii plus 0.1 Å, and hollows of different stacking aren't told apart.", "search": "The learned potential PET-MAD began 36 scans and 80 guesses with the bonds half made, and refined the lowest, which it also tried at 24 other places. Another learned potential climbed from 32 copies of the lowest tops. DFT tried 4 of the lowest paths, and a lower one may exist. Moves between sites and conformers are taken to be faster than the step. One calculator jumped between all these structures, which is the likely cause of any warning on its trajectory's energy.", "known_errors": ["Against 15 barriers of small molecules on Ru, Rh, Ir and NiAl, derived from measurements (three are those of functionals that match molecular beams, one of them RPBE), the mean absolute error was 0.41 eV (46% of the mean size) in rev-vdW-DF2, 0.50 (55%) in r²SCAN+rVV10, 0.35 (39%) in optB88-vdW and 0.16 (18%) in RPBE. On average rev-vdW-DF2 put the 7 from the gas 0.56 eV (77%) too low, the 5 splittings on the surface 0.29 eV (31%) too low and the 3 recombinations 0.28 eV (22%) too high. In rev-vdW-DF2, 29 differences between them of over 0.2 eV (0.87 on average) were 58% off, and 86% had the right sign. So rev-vdW-DF2 missed our pass mark (0.2 eV and 25%, with differences under 50% off and 85% right in sign). RPBE met it. Trends between faces are barely tested. No measured case had a halogen, a precursor or a large ligand, or was on Mo or a silicide.", "In all 26 whole reactions that were checked against tabulated enthalpies (of metal halides, carbonyls and RuO₄), all four methods put the way from the gaseous precursor to the film too far uphill, by a mean 1.6 to 1.9 eV a molecule (47% to 57% of the mean size). Their spread doesn't show this error, and how it's shared among the steps is unknown.", "A random 162 steps were searched again on PET-MAD alone, about three times as hard and from another seed. In rev-vdW-DF2 its top was over 0.1 eV lower (about 14% of a typical barrier) in 24, and that much higher in 11. Only 10 of the lower ones were converged saddles that lead to the products, and those were at most 0.5 eV lower.", "As a test of the program alone, VASP made r²SCAN+rVV10 single points on the same structures for 1099 steps of smaller fragments without spin. Its barriers differed from our DFT code's by a mean 0.004 eV (0.6% of their mean size), and by at most 0.03."], "outcome": "The top is a saddle that was converged on DFT's forces, with a negative curvature along its mode. DFT relaxations from its two sides gave the structures before and after it. Those could stop at 0.05 eV/Å, so either may be a shelf and no true minimum.", "top_above_the_reactants_eV": {"rev-vdW-DF2": 1.13, "r²SCAN+rVV10": 1.23, "optB88-vdW": 1.0, "RPBE": 1.19, "range": "0.23 eV, 20% of their mean size (0.23 eV without RPBE)"}, "reaction_energy_eV": {"rev-vdW-DF2": -0.78, "r²SCAN+rVV10": -0.59, "optB88-vdW": -0.81, "RPBE": -0.52, "range": "0.29 eV, 43% of their mean size (0.22 eV without RPBE)", "signs": "agree"}, "rates": {"about": "By transition-state theory, at kT/h over the highest in free energy of the top and the two sides, with no tunnelling, diffusion or count of equivalent paths. Where two fragments meet, a constant is per site, and is to be multiplied by both coverages. The adsorbate's atoms vibrate harmonically on a rigid slab, with imaginary modes and those under 50 cm⁻¹ raised to that, which understates the entropy of what is loosely bound.", "°C": [200, 300, 400], "forward": {"rev-vdW-DF2_zero_point_change_to_the_top_eV": 0.02, "rev-vdW-DF2_prefactor_over_the_top_at_300_°C_per_s": "1.6e+13", "log10_rate_constant_per_s": {"rev-vdW-DF2": [1.0, 3.2, 4.7], "r²SCAN+rVV10": [-0.1, 2.3, 3.9], "optB88-vdW": [2.3, 4.3, 5.6], "RPBE": [0.3, 2.6, 4.2], "range": [2.4, 2.0, 1.7], "range_without_RPBE": [2.4, 2.0, 1.7]}}, "backward": {"rev-vdW-DF2_zero_point_change_to_the_top_eV": -0.04, "rev-vdW-DF2_prefactor_over_the_top_at_300_°C_per_s": "9.7e+13", "log10_rate_constant_per_s": {"rev-vdW-DF2": [-5.9, -2.4, 0.1], "r²SCAN+rVV10": [-5.0, -1.6, 0.7], "optB88-vdW": [-5.0, -1.6, 0.8], "RPBE": [-3.9, -0.7, 1.5], "range": [2.0, 1.7, 1.4], "range_without_RPBE": [0.9, 0.8, 0.7]}}}, "in_rev-vdW-DF2": {"apart": {"Al(N(CH3)2)3*": "Al to 3 Al and 1 Ta; N to 1 Al (×2)", "TaBr5*": "Ta to 4 Al and 1 Ta; Br to 1 Al (×4)", "Al(N(CH3)2)3Br*": "Al to 1 Al; N to 1 Al (×3)", "TaBr4*": "Ta to 4 Al and 1 Ta; Br to 1 Al (×4)"}, "along_the_path": {"before": {"eV_against_the_top_on_the_structures_mesh": -0.43, "parting_Ta29–Br30_Å": 2.77, "forming_Al1–Br30_Å": 4.21, "bonded": "Al to 2 Al; N to 1 Al (×2); Ta to 4 Al and 1 Ta; Br to 2 Al; Br to 1 Al (×3)"}, "top": {"eV_against_the_top_on_the_structures_mesh": 0.0, "parting_Ta29–Br30_Å": 3.04, "forming_Al1–Br30_Å": 2.88, "bonded": "N to 1 Al (×2); Ta to 4 Al and 1 Ta; Br to 1 Al (×4)"}, "after": {"eV_against_the_top_on_the_structures_mesh": -1.21, "parting_Ta29–Br30_Å": 5.24, "forming_Al1–Br30_Å": 2.43, "bonded": "N to 1 Al (×2); Ta to 4 Al and 1 Ta; Br to 1 Al (×3); Br to 2 Al"}}, "at_the_top": {"bonds_to_the_slab_Å": {"N6–Al(s)": [2.08], "N15–Al(s)": [2.1], "Ta29–Ta(s)": [2.97], "Ta29–Al(s)": [3.06, 3.11, 3.17, 3.23], "Br30–Al(s)": [2.55], "Br31–Al(s)": [2.52], "Br32–Al(s)": [2.48], "Br33–Al(s)": [2.5]}, "own_bonds_Å": {"Al1–N6": 1.91, "C2–N6": 1.48, "N6–C7": 1.49, "Al1–N15": 1.93, "C11–N15": 1.49, "N15–C16": 1.5, "Al1–N24": 1.8, "C20–N24": 1.46, "N24–C25": 1.46, "Al1–Br30": 2.88, "Ta29–Br30": 3.04, "Ta29–Br31": 2.67, "Ta29–Br32": 2.67, "Ta29–Br33": 2.69, "Ta29–Br34": 2.66}, "bader_charge_e": -2.37, "bader_charges_e": {"Al1": 2.33, "C2": 0.27, "N6": -1.5, "C7": 0.26, "C11": 0.26, "N15": -1.49, "C16": 0.27, "C20": 0.35, "N24": -1.4, "C25": 0.34, "Ta29": 1.22, "Br30": -0.76, "Br31": -0.68, "Br32": -0.68, "Br33": -0.69, "Br34": -0.56}, "work_function_eV": {"clean": 4.01, "with_it": 4.02}, "d_band_centre_of_the_bonded_atoms_when_clean_eV": 0.47, "moment_of_the_cell_μB": 0.9, "largest_move_of_a_slab_atom_Å": 0.25, "wavenumbers_cm-1": "68i 23 26 40 43 53 64 66 67 71 75 80 81 97 106 110 115 123 129 138 142 143 152 157 161 172 176 185 188 200 208 214 223 229 231 239 267 280 316 341 356 377 394 442 452 530 590 639 859 871 966 990 1000 1045 1062 1064 1072 1077 1078 1121 1126 1131 1133 1186 1195 1249 1376 1382 1394 1402 1404 1407 1414 1419 1425 1426 1430 1438 1443 1445 1446 1450 1459 1470 2836 2867 2879 2888 2902 2907 2916 2917 2950 2954 2967 2980 2991 3017 3018 3032 3038 3040", "structure_Å": "Al1 0.00 0.00 2.92; C2 -1.95 1.99 2.67; H3 -2.65 1.23 2.30; H4 -2.02 2.05 3.77; H5 -2.27 2.98 2.29; N6 -0.56 1.70 2.25; C7 0.30 2.78 2.82; H8 1.33 2.69 2.45; H9 -0.07 3.76 2.49; H10 0.30 2.74 3.93; C11 1.99 -1.87 2.57; H12 2.99 -2.18 2.22; H13 1.93 -2.09 3.65; H14 1.24 -2.48 2.04; N15 1.77 -0.42 2.28; C16 2.88 0.36 2.91; H17 2.84 0.34 4.01; H18 3.85 -0.07 2.59; H19 2.86 1.40 2.56; C20 0.73 -0.78 5.63; H21 1.75 -0.76 5.23; H22 0.73 -0.18 6.56; H23 0.49 -1.82 5.91; N24 -0.24 -0.23 4.69; C25 -1.55 -0.19 5.33; H26 -1.85 -1.19 5.71; H27 -2.35 0.14 4.65; H28 -1.53 0.50 6.20; Ta29 -5.10 -2.45 1.86; Br30 -2.21 -1.82 2.51; Br31 -4.54 -5.01 2.41; Br32 -7.63 -2.94 2.55; Br33 -5.59 0.11 2.50; Br34 -4.90 -2.47 4.51; Al(s) -0.31 1.67 0.18; Al(s) 1.83 -0.08 0.21; Ta(s) -5.23 -2.49 -1.11; Al(s) -5.02 0.09 0.07; Al(s) -5.48 -5.05 0.07; Al(s) -7.67 -3.33 0.09; Al(s) -2.79 -1.62 0.04"}}, "notes": ["Whatever has over nine atoms other than H is in a wider cell than the rest. Each energy is taken against its own cell's clean slab."], "run_times": ["a search for a fragment's poses with the learned potential PET-MAD (140 atoms): 1,957 s on 16 vCPUs (AMD EPYC).", "a search for a step's saddles with the learned potential PET-MAD (146 atoms): 7,818 s on 16 vCPUs (AMD EPYC).", "rev-vdW-DF2 search for a saddle and its ends in our DFT code, with the learned potential PET-MAD choosing the steps, 2 runs (146 atoms): 2,319 to 4,268 s each on 16 vCPUs (AMD EPYC).", "rev-vdW-DF2 relaxation of a slab in our DFT code (112 atoms): 74 s on 16 vCPUs (AMD EPYC).", "rev-vdW-DF2 single point on a slab in our DFT code, with a search for lower electronic states, 2 runs (112 atoms): 42 to 577 s each on 16 vCPUs (AMD EPYC).", "r²SCAN+rVV10 single point on a slab in our DFT code, with a search for lower electronic states (112 atoms): 257 s on 16 vCPUs (AMD EPYC).", "optB88-vdW single point on a slab in our DFT code, with a search for lower electronic states (112 atoms): 103 s on 16 vCPUs (AMD EPYC).", "RPBE single point on a slab in our DFT code, with a search for lower electronic states (112 atoms): 89 s on 16 vCPUs (Intel Xeon).", "searches for saddles and their ends with a learned potential, and not DFT (146 atoms): 33 s on one shared H100.", "rev-vdW-DF2 single point on a slab in our DFT code, with a search for lower electronic states (146 atoms): 347 s on 32 vCPUs (Intel Xeon).", "r²SCAN+rVV10 single point on a slab in our DFT code, with a search for lower electronic states (146 atoms): 426 s on 32 vCPUs (Intel Xeon).", "optB88-vdW single point on a slab in our DFT code, with a search for lower electronic states (146 atoms): 326 s on 32 vCPUs (AMD EPYC).", "RPBE single point on a slab in our DFT code, with a search for lower electronic states (146 atoms): 232 s on 32 vCPUs (Intel Xeon).", "rev-vdW-DF2 force constants of an adsorbate by finite differences in our DFT code, 6 runs (146 atoms): 1,682 to 4,744 s each on 16 vCPUs (AMD EPYC, Intel Xeon)."]}